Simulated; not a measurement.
{"formula": "Ca2BiGaO6", "space_group": "P2_1/c", "property": "point defect", "of": {"defect": "O vacancy", "site": ["O", "4e", 0.2585, 0.6955, 0.0529]}, "method": {"name": "r²SCAN supercell at one k-point, searched from several starting structures in PBEsol, corrected for its size, and set against HSE06's band edges", "program": "VASP 6.6.1, with our DFT code for the band edges and the permittivity, and pydefect 0.10.1 for the correction", "known_error": "Seven anion vacancies' levels were 0.6 eV from measured ones on average; formation energies were 0.5 eV off for Schottky and Frenkel pairs, nearly all in halides, and a like calculation of neutral oxygen vacancies was 0.8 eV off."}, "notes": ["The remaining notes are on the crystal's structure and ground state.", "The gap in r²SCAN is typically 20 to 30% too narrow, by our tests."], "caution": "Some of these results are doubtful; see the notes after them.", "structure": {"cell": {"a": 5.487, "b": 5.65, "c": 9.539, "beta": 124.71}, "sites": [["Ca", "4e", 0.2663, 0.0554, 0.7512], ["Bi", "2a", 0, 0, 0], ["Ga", "2d", 0.5, 0, 0.5], ["O", "4e", 0.1553, 0.0369, 0.2575], ["O", "4e", 0.2585, 0.6955, 0.0529], ["O", "4e", 0.3626, 0.2083, 0.0536]], "relaxed_in": "r²SCAN", "starting_structure": "a calculated one from the Alexandria database"}, "values": {"host_band_gap_eV": 2.75, "stable_charges": [2, 1, 0], "further_charges_may_be_stable": true, "transition_levels": [{"charges": "+2/+1", "above_valence_band_eV": 1.85, "below_conduction_band_eV": 0.89}, {"charges": "+1/0", "above_valence_band_eV": 1.98, "below_conduction_band_eV": 0.76}], "formation_energy_with_fermi_level_at_valence_band_top_eV": {"+2": -1.84, "+1": 0.01, "0": 2.0}, "formation_energy_with_fermi_level_in_mid_gap_eV": 0.9, "growth_for_these_energies": {"chemical_potentials_from_elements_at_0_K_eV": {"O": -0.23}, "in_equilibrium_with": ["the phases into which the crystal would decompose, in its place", "solid Ca₄Bi₂O₉ (structure by analogy)", "solid Ca₂Bi₂O₇ (structure by analogy)", "solid CaGa₂O₄ from the Materials Project", "solid Bi₂Ga₄O₉ from the Materials Project"]}, "unpaired_electrons": {"+2": 0, "+1": 1, "0": 0}, "capture_of_a_carrier": {"charge_before": 1, "captures": "hole", "zero_phonon_line_eV": 1.85, "relaxation_energy_eV": 0.92, "mean_phonon_energy_meV": 44, "huang_rhys_factor": 21.1, "classical_barrier_to_nonradiative_capture_eV": 0.24, "emission_peak_if_radiative_eV": 0.93, "emission_width_at_300_K_eV": 0.57}}, "ground_state": {"method": "r²SCAN", "program": "our DFT code", "energy_above_hull_meV_per_atom": 8, "magnetic_order": "none"}, "notes_on_the_results": {"notes": ["Charges from +2 to 0 were calculated, in a supercell of 80 atoms whose images lie 11.0 Å apart. There, at one mean-value k-point, away from Γ, VASP relaxed eight defect structures with PBEsol, and then, with r²SCAN, the best at each charge that the defect held. A relaxation stops, often at its first step in the second functional, once it is predicted to gain under 4 meV more in the first or 8 meV in the second, and that gain is counted. One that runs out of steps may have up to 50 meV left. The size correction (after Kumagai and Oba) uses a static permittivity of 17 to 24 by axis. Of three sites it is on the one that is lowest at a charge of +2, by 0.05 and 0.08 eV in PBEsol. Its other charges were started only there, and on another site its levels may differ.", "Aligned by the mean electrostatic potential, HSE06's valence-band top lies 0.78 eV below r²SCAN's, and its conduction-band bottom 0.08 eV above r²SCAN's, whose gap is 1.89 eV with the supercell's settings. These values leave out spin–orbit coupling, which widens the ground state's gap by 0.02 eV. Unless it is said below, a deep level stays put while those edges move, so its depth changes by that edge's shift.", "At a charge of +2, its nearest Ga (at first 2.00 Å away) moves about 0.25 Å outwards, its nearest Bi (at first 2.10 Å away) moves about 0.2 Å outwards, and its nearest Ca (at first 2.34 Å away) moves about 0.15 Å outwards. At a charge of +1, with one unpaired electron and 81% of the atoms' spin on four O and one Bi, its nearest Ga (at first 2.00 Å away) moves about 0.2 Å outwards, its nearest Bi (at first 2.10 Å away) moves by under 0.05 Å on average, and its nearest Ca (at first 2.34 Å away) moves about 0.15 Å outwards. At a charge of 0, its nearest Ga (at first 2.00 Å away) moves about 0.2 Å outwards, its nearest Bi (at first 2.10 Å away) moves about 0.2 Å inwards, and its nearest Ca (at first 2.34 Å away) moves about 0.15 Å outwards.", "By these energies the crystal can't form from O₂ at 1000 K and 1 bar (−1.10 eV for O), so, of the growths that its competing phases allow, the one that needs the least of that gas is taken, whether or not it is the best. These energies put the crystal 8 meV per atom above its competing phases of other formulas, which is within the functional's error, so it is taken as level with them, which narrows the chemical potentials' range or fixes them.", "At a charge of +1 the defect can capture a hole from the valence-band top, which frees 1.85 eV. The atoms then move, by 3.7 amu^½ Å in mass-weighted distance, and give 0.92 eV to phonons, so the emission peaks at 0.93 eV. Of that relaxation, 0.25 eV is the correction for the cell's size, mostly for the ions' polarisation beyond it. The motion and its forces are only those within the cell. By the forces that set off that motion, the phonons' mean energy is 44 meV, and so the Huang–Rhys factor is 21. That makes the band 0.47 eV wide at half its height in the cold, and 0.57 eV at 300 K. The two states' parabolas cross 0.24 eV up, which is the classical barrier to capture without light. Any error in HSE06's gap passes into these energies. Stiff modes rule the phonons' mean energy, so the Huang–Rhys factor is a lower bound. The hole is taken from its band's edge, though by this method it first traps itself in this crystal, by 0.43 eV, which would lower the zero-phonon line by as much. In our tests in GaN, this method's emission peaks were 0.15 to 0.9 eV too low.", "No run was made at a negative charge, since the search stops where PBEsol shows no level of the defect's own for more electrons, so such a state isn't ruled out.", "With the Fermi level less than 0.92 eV above the valence-band top its energy is below zero, so it would form until it had pushed the Fermi level back.", "The charge +1 is stable by only 0.07 eV, which is within this method's error, so it may not be stable at all. In such a compound of Bi, HSE06's gap may be too wide as well as too narrow, and the levels' depths err with it. The edges' error also passes into the formation energies of charged states, and of those with a shallow or localised carrier."]}, "run_times": {"this_property": ["Our DFT code, r²SCAN single point (20 atoms, 36 k-points): 17 s on 4 vCPUs (Intel Xeon).", "Our DFT code, HSE06 single point with band energies (20 atoms, 40 k-points, bands at 3 k-points): 2.1 min on 16 vCPUs (Intel Xeon).", "Our DFT code, r²SCAN single point with band energies (20 atoms, 72 k-points, bands at 4 k-points): 31 s on 4 vCPUs (Intel Xeon).", "Our DFT code, r²SCAN DFPT Γ-point phonons, permittivity and Born charges with their ground state (20 atoms, 75 k-points, further k-points of its own for the field's response): 2.8 min on 16 vCPUs (Intel Xeon).", "pydefect, finite-size charge corrections, 10 runs: 1 to 4 s each on 4 vCPUs (AMD EPYC), summing to 23 s.", "Its runs, timed or not, include those on the perfect crystal, and any on an element, but not those behind its hull of competing phases."]}}